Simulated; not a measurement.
{"formula": "RbSn2Br5", "space_group": "I4/mcm", "property": "band gap", "method": {"name": "HSE06, without phonons or spin–orbit coupling, but for the values that name the coupling", "program": "dft", "known_error": "In our tests on 31 oxides and halides of Zn, Cd, Ga, In, Ge, Sn or Sb, HSE06's gap was nearly always narrower than the measured one, by 0.55 eV on average."}, "notes": ["HSE06's band edges were sought on its k-mesh, at points where the ground state's bands lie at or near their edges, and where its own levels pointed to a narrower gap. So a place that symmetry doesn't fix is usually taken from those bands, and is only rough.", "The change that spin–orbit coupling makes to the gap is from HSE06 made self-consistent with it.", "Coordinates of k are in the reciprocal axes of the conventional cell."], "structure": {"cell": {"a": 8.355, "c": 14.604}, "sites": [["Rb", "4a", 0, 0, 0.25], ["Sn", "8h", 0.1777, 0.6777, 0], ["Br", "4c", 0, 0, 0], ["Br", "16l", 0.1605, 0.6605, 0.364]], "relaxed_in": "r²SCAN+rVV10", "starting_structure": "a calculated one from the Materials Project"}, "values": {"band_gap_eV": 3.02, "gap_type": "indirect", "valence_top_at": "near k = (0.3, 0.3, 1)", "conduction_bottom_at": "zone-boundary point k = (0, 0, 1)", "least_direct_gap_eV": 3.25, "least_direct_gap_at": "near k = (0.04, 0.03, 0.98)", "band_gap_with_spin_orbit_eV": 2.95, "least_direct_gap_with_spin_orbit_eV": 3.15}, "measured": ["Measured: band gap 3.08 eV (powder, diffuse reflectance).", "Measured: optical gap 3.08 eV (powder, 295 K, diffuse reflectance).", "Measured: optical gap 3.2 eV (powder, optical spectroscopy)."], "ground_state": {"method": "r²SCAN+rVV10", "program": "dft", "energy_above_hull_meV_per_atom": 0, "band_gap_eV": 2.54, "band_gap_with_spin_orbit_eV": 2.48, "magnetic_order": "none"}, "run_times": {"this_property": ["HSE06 single point with band energies, 2 runs (16 atoms): 19 s (2×2×2 k-mesh, bands at 2 k-points) and 36 s (16 k-points, bands at 4 k-points) on 16 vCPUs (AMD EPYC).", "HSE06+SOC single point with band energies (16 atoms, 2×2×2 k-mesh, bands at 2 k-points): 77 s on 32 vCPUs (AMD EPYC).", "Together these used 56 vCPU-minutes."]}}